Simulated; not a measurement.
{"material": "amorphous Ca₀.₉Al₀.₁O₁.₀₅ on GaAs", "family": "amorphous insulators on silicon, germanium and other cubic channels", "design": {"channel": "GaAs", "host": "Ca", "guest": "Al", "share": 0.1, "nitrogen": 0}, "what": "one periodic stack of amorphous Ca₀.₉Al₀.₁O₁.₀₅ and GaAs(001), with two interfaces", "formula": "Al8Ca67Ga48As40O91", "method": "A stack is periodic, with two abrupt interfaces on GaAs(001), and has no native oxide, interlayer, hydrogen or fixed charge. Both of the channel's faces end in Ga. The insulator has just enough extra anions to take the electrons of the faces' cut bonds. The insulator was melted and quenched between the faces by the learned potential PET-MAD, with every mass set to 25 u, under restraints that keep the channel whole, its back bonds free of anions, the anions apart and the film unpolarised. Then r²SCAN relaxed it for up to about eight steps at one k-point, with the channel's inner planes held, and lined up the two sides by the potentials at their atoms. The insulator's edges are medians over 6 cells of the glass alone, which PET-MAD quenched and r²SCAN relaxed. They are from PBE0 with 1/ε∞ of exact exchange, in one snapshot of PET-MAD's zero-point and 300 K vibrations. The channel's edges are HSE06's at r²SCAN's lattice, with the valence edge raised as spin–orbit coupling raises r²SCAN's. The code is our DFT code, but for the channel's lattice and spin–orbit shift and the glass's ε∞, which are VASP's.", "check_against_measurements": {"summary": "This method failed its check, against internal photoemission from one group on 12 channels and photoemission from seven groups on silicon. Between channels, a change in the insulator's conduction edge over the channel's valence edge was 0.68 eV off (root mean square), where 0.5 was allowed and predicting no change gives 0.70. A change of insulator was 0.69 eV off for electrons, against 0.64, and 0.87 for holes, against 0.92. Without silica, both were about twice as far off as predicting no change. Against internal photoemission, the conduction edges of insulators other than silica lay 0.5 eV too low on silicon, on average, and 0.5 eV too high on germanium. Barriers for holes were 0.7 eV too high on average, and Al₂O₃'s and HfO₂'s on silicon 0.9 to 2.3 eV too high. Nine of the alloy channels weren't compared, SiGe among them. The channel's gap, which the barrier for electrons subtracts, is unchecked, as are the density, the permittivity and the bonds.", "properties": {}}, "caveats": ["The potential feels no long-range field, and it sets where the ions near the interface end up, and so the interface's dipole. Melting eight pairs again in r²SCAN moved their mean barriers by up to 0.7 eV, and the standard errors leave that out.", "A stack has a gap if r²SCAN gives it over 0.3 eV at its one k-point. The others are averaged in, and the mean is unsound if they are the majority.", "By our own rule, a cell is partly crystallised if its cations' strongest Bragg peak is over half a perfect crystal's. Glassy ones have 0.15 to 0.4 of it, and some lie between.", "The hybrid's gaps of these glasses can miss those of real films by about 2 eV either way. Silica's is 9.9 eV against a measured 8.9 (Afanas'ev and Stesmans, 2000)."], "this_stack": {"electron_barrier_ev": 1.822, "hole_barrier_ev": 2.244, "r2scan_gap_at_one_k_point_ev": 1.51}, "mean_of_all_stacks": {"electron_barrier_ev": 1.645, "hole_barrier_ev": 2.421, "percent_with_a_gap": 100.0}, "partly_crystallised": false, "strongest_bragg_peak_of_the_cations": 0.207, "mean_atom_of_the_channel_faces": {"bonds_to_insulator_anions": 1.875, "bonds_to_insulator_cations": 0.0, "bonds_along_the_face": 0.0, "share_with_under_four_bonds": 0.125}, "largest_force_left_ev_angstrom": 0.444, "quench_ps": 13.8, "structure_from_learned_potential": {"lattice_angstrom": [[11.336, 0.0, 0.0], [0.0, 11.336, 0.0], [0.0, 0.0, 37.858]], "sites_fractional": [["Ga", 0.0111, 0.0088, 0.3693], ["Ga", 0.2281, 0.2104, 0.3821], ["Ga", 0.0386, 0.5227, 0.3841], ["Ga", 0.244, 0.7406, 0.3811], ["Ga", 0.5476, 0.0216, 0.3783], ["Ga", 0.7462, 0.2452, 0.3644], ["Ga", 0.502, 0.5127, 0.3626], ["Ga", 0.8068, 0.7878, 0.3742], ["As", 0.1338, 0.3729, 0.3434], ["As", 0.3805, 0.1166, 0.3426], ["As", 0.1391, 0.8738, 0.3384], ["As", 0.3645, 0.6354, 0.3349], ["As", 0.6223, 0.377, 0.33], ["As", 0.8797, 0.1238, 0.3318], ["As", 0.639, 0.8748, 0.3386], ["As", 0.8927, 0.623, 0.3405], ["Ga", 0.0068, 0.259, 0.3002], ["Ga", 0.2563, 0.0011, 0.3005], ["Ga", 0.0069, 0.7525, 0.3005], ["Ga", 0.2472, 0.495, 0.2999], ["Ga", 0.4908, 0.2431, 0.2988], ["Ga", 0.7502, 0.999, 0.2976], ["Ga", 0.5043, 0.7552, 0.2993], ["Ga", 0.7592, 0.5094, 0.2989], ["As", 0.125, 0.125, 0.262], ["As", 0.375, 0.375, 0.262], ["As", 0.125, 0.625, 0.262], ["As", 0.375, 0.875, 0.262], ["As", 0.625, 0.125, 0.262], ["As", 0.875, 0.375, 0.262], ["As", 0.625, 0.625, 0.262], ["As", 0.875, 0.875, 0.262], ["Ga", 0.0, 0.0, 0.2246], ["Ga", 0.25, 0.25, 0.2246], ["Ga", 0.0, 0.5, 0.2246], ["Ga", 0.25, 0.75, 0.2246], ["Ga", 0.5, 0.0, 0.2246], ["Ga", 0.75, 0.25, 0.2246], ["Ga", 0.5, 0.5, 0.2246], ["Ga", 0.75, 0.75, 0.2246], ["As", 0.125, 0.375, 0.1872], ["As", 0.375, 0.125, 0.1872], ["As", 0.125, 0.875, 0.1872], ["As", 0.375, 0.625, 0.1872], ["As", 0.625, 0.375, 0.1872], ["As", 0.875, 0.125, 0.1872], ["As", 0.625, 0.875, 0.1872], ["As", 0.875, 0.625, 0.1872], ["Ga", 0.0, 0.25, 0.1497], ["Ga", 0.25, 0.0, 0.1497], ["Ga", 0.0, 0.75, 0.1497], ["Ga", 0.25, 0.5, 0.1497], ["Ga", 0.5, 0.25, 0.1497], ["Ga", 0.75, 0.0, 0.1497], ["Ga", 0.5, 0.75, 0.1497], ["Ga", 0.75, 0.5, 0.1497], ["As", 0.125, 0.125, 0.1123], ["As", 0.375, 0.375, 0.1123], ["As", 0.125, 0.625, 0.1123], ["As", 0.375, 0.875, 0.1123], ["As", 0.625, 0.125, 0.1123], ["As", 0.875, 0.375, 0.1123], ["As", 0.625, 0.625, 0.1123], ["As", 0.875, 0.875, 0.1123], ["Ga", 0.999, 0.0025, 0.0741], ["Ga", 0.2519, 0.2497, 0.0744], ["Ga", 0.0041, 0.4954, 0.0732], ["Ga", 0.254, 0.745, 0.0747], ["Ga", 0.5026, 0.0028, 0.0735], ["Ga", 0.7552, 0.246, 0.0734], ["Ga", 0.4998, 0.5056, 0.075], ["Ga", 0.7492, 0.7499, 0.0721], ["As", 0.1302, 0.3681, 0.0341], ["As", 0.3832, 0.1349, 0.0367], ["As", 0.1271, 0.8731, 0.0394], ["As", 0.3864, 0.6339, 0.0349], ["As", 0.623, 0.3746, 0.0382], ["As", 0.887, 0.1294, 0.0306], ["As", 0.6285, 0.884, 0.033], ["As", 0.8849, 0.6237, 0.0332], ["Ga", 0.0485, 0.2196, 0.9898], ["Ga", 0.2533, 0.0019, 0.0047], ["Ga", 0.0022, 0.7704, 0.9973], ["Ga", 0.278, 0.4822, 0.0017], ["Ga", 0.4937, 0.2733, 0.9959], ["Ga", 0.7817, 0.9794, 0.9946], ["Ga", 0.4745, 0.7989, 0.9943], ["Ga", 0.7602, 0.482, 0.0026], ["O", 0.1885, 0.8057, 0.6631], ["Ca", 0.0224, 0.0299, 0.5782], ["O", 0.6317, 0.671, 0.7803], ["Ca", 0.5325, 0.506, 0.4782], ["Ca", 0.9247, 0.3864, 0.8228], ["Ca", 0.6285, 0.776, 0.6183], ["O", 0.1706, 0.8382, 0.47], ["Ca", 0.5104, 0.1638, 0.9036], ["Al", 0.5943, 0.4632, 0.704], ["Ca", 0.7128, 0.8587, 0.7843], ["O", 0.84, 0.8984, 0.4723], ["O", 0.1522, 0.0938, 0.9769], ["O", 0.0722, 0.7655, 0.9527], ["O", 0.0775, 0.7397, 0.7321], ["Ca", 0.5942, 0.666, 0.841], ["Al", 0.2177, 0.6687, 0.7284], ["Ca", 0.885, 0.8763, 0.6314], ["O", 0.9186, 0.9412, 0.8749], ["O", 0.2544, 0.0249, 0.8193], ["O", 0.1493, 0.9917, 0.535], ["Ca", 0.2945, 0.6747, 0.8545], ["Ca", 0.2312, 0.0189, 0.4835], ["Ca", 0.5758, 0.2478, 0.8036], ["Ca", 0.7747, 0.018, 0.4312], ["Ca", 0.0843, 0.447, 0.7178], ["Ca", 0.39, 0.5745, 0.6669], ["Ca", 0.3493, 0.8843, 0.692], ["Ca", 0.0821, 0.3775, 0.889], ["Ca", 0.6812, 0.5276, 0.5595], ["O", 0.9054, 0.8313, 0.8075], ["Ca", 0.7312, 0.498, 0.7659], ["Ca", 0.9692, 0.9471, 0.9331], ["O", 0.5511, 0.1881, 0.6009], ["Ca", 0.658, 0.8734, 0.9201], ["O", 0.7056, 0.828, 0.8541], ["Al", 0.4134, 0.4194, 0.8647], ["O", 0.5282, 0.417, 0.6644], ["Al", 0.8601, 0.8154, 0.8524], ["O", 0.7232, 0.385, 0.8137], ["O", 0.7622, 0.6658, 0.5276], ["O", 0.7707, 0.4436, 0.9574], ["O", 0.2171, 0.5676, 0.6928], ["O", 0.6599, 0.1121, 0.518], ["Ca", 0.8518, 0.0448, 0.5132], ["O", 0.544, 0.7073, 0.4749], ["O", 0.8523, 0.9214, 0.5689], ["Ca", 0.4322, 0.5824, 0.9356], ["O", 0.9276, 0.5239, 0.759], ["Ca", 0.8779, 0.3282, 0.5815], ["Ca", 0.7616, 0.2301, 0.9425], ["O", 0.6389, 0.1546, 0.3897], ["Ca", 0.0347, 0.6683, 0.7875], ["Ca", 0.1429, 0.794, 0.5318], ["O", 0.4101, 0.9297, 0.4983], ["O", 0.5295, 0.7571, 0.9501], ["Ca", 0.5168, 0.228, 0.5417], ["O", 0.3703, 0.5028, 0.827], ["Ca", 0.2573, 0.2465, 0.942], ["O", 0.3125, 0.1036, 0.906], ["Ca", 0.5417, 0.7608, 0.4179], ["Ca", 0.4022, 0.3316, 0.7269], ["O", 0.2165, 0.0122, 0.7175], ["O", 0.8118, 0.6966, 0.6142], ["Ca", 0.4488, 0.9554, 0.8299], ["Ca", 0.9004, 0.661, 0.7124], ["O", 0.2979, 0.5716, 0.6123], ["O", 0.6384, 0.8953, 0.7255], ["Ca", 0.5189, 0.0676, 0.4776], ["Ca", 0.9678, 0.2695, 0.4255], ["O", 0.4346, 0.7634, 0.8261], ["O", 0.1065, 0.2783, 0.8312], ["O", 0.0251, 0.6642, 0.4984], ["Ca", 0.6281, 0.2251, 0.6723], ["O", 0.5424, 0.5012, 0.4079], ["O", 0.8637, 0.8603, 0.6916], ["O", 0.8211, 0.3379, 0.3949], ["O", 0.4743, 0.2809, 0.8531], ["O", 0.8778, 0.8556, 0.9794], ["O", 0.1164, 0.7557, 0.8455], ["O", 0.885, 0.4147, 0.8813], ["O", 0.3565, 0.1601, 0.5133], ["Ca", 0.8865, 0.5273, 0.4978], ["Ca", 0.3658, 0.5547, 0.5539], ["O", 0.4236, 0.2001, 0.7685], ["Ca", 0.2446, 0.1231, 0.7657], ["Ca", 0.8955, 0.7397, 0.5623], ["O", 0.5341, 0.6503, 0.5794], ["O", 0.7009, 0.2007, 0.8877], ["Ca", 0.1542, 0.5855, 0.4592], ["O", 0.0863, 0.5803, 0.9049], ["Ca", 0.5352, 0.386, 0.6076], ["Ca", 0.7028, 0.0503, 0.5795], ["O", 0.092, 0.1244, 0.3957], ["O", 0.7295, 0.101, 0.7031], ["O", 0.1195, 0.6558, 0.4003], ["O", 0.5332, 0.9734, 0.888], ["Ca", 0.7306, 0.292, 0.4893], ["O", 0.2087, 0.2844, 0.7216], ["Ca", 0.5641, 0.718, 0.718], ["O", 0.318, 0.5179, 0.4856], ["O", 0.5685, 0.2179, 0.9578], ["Ca", 0.8896, 0.5486, 0.9219], ["O", 0.5133, 0.422, 0.5429], ["O", 0.7285, 0.4105, 0.609], ["O", 0.745, 0.7179, 0.4133], ["O", 0.299, 0.9584, 0.6148], ["O", 0.6232, 0.3328, 0.7268], ["Ca", 0.3461, 0.9905, 0.5534], ["O", 0.3785, 0.3755, 0.9777], ["O", 0.9738, 0.5326, 0.6713], ["O", 0.0611, 0.5293, 0.8332], ["O", 0.9053, 0.9085, 0.3939], ["O", 0.7731, 0.0244, 0.9471], ["Al", 0.7347, 0.953, 0.6914], ["O", 0.0077, 0.4694, 0.4297], ["O", 0.7283, 0.4942, 0.4659], ["O", 0.4783, 0.7597, 0.6588], ["O", 0.8826, 0.1529, 0.5652], ["Ca", 0.7962, 0.5383, 0.6474], ["O", 0.2434, 0.5653, 0.9621], ["Ca", 0.5389, 0.7896, 0.5349], ["Ca", 0.7548, 0.5129, 0.4111], ["Ca", 0.0593, 0.9094, 0.7019], ["O", 0.2881, 0.3751, 0.8899], ["O", 0.5663, 0.9626, 0.4231], ["O", 0.8592, 0.1671, 0.4618], ["Ca", 0.373, 0.7575, 0.6038], ["Ca", 0.2419, 0.1488, 0.6796], ["O", 0.5302, 0.2911, 0.4682], ["Ca", 0.4155, 0.6285, 0.7784], ["Al", 0.1608, 0.8967, 0.627], ["Ca", 0.2734, 0.1876, 0.8541], ["Ca", 0.3659, 0.9133, 0.9206], ["O", 0.6226, 0.0407, 0.8025], ["O", 0.047, 0.2816, 0.945], ["Ca", 0.7216, 0.0388, 0.8572], ["Ca", 0.6896, 0.3851, 0.8719], ["O", 0.3577, 0.9059, 0.98], ["O", 0.0571, 0.0048, 0.6395], ["O", 0.296, 0.7235, 0.9113], ["Ca", 0.7364, 0.7305, 0.4749], ["Ca", 0.0785, 0.9393, 0.8328], ["Ca", 0.1257, 0.6247, 0.6425], ["Ca", 0.3336, 0.3175, 0.4801], ["O", 0.3072, 0.255, 0.4218], ["Ca", 0.2041, 0.4295, 0.8056], ["O", 0.3508, 0.7598, 0.4145], ["Ca", 0.5064, 0.2939, 0.4124], ["Ca", 0.351, 0.7588, 0.4777], ["O", 0.4758, 0.5288, 0.7263], ["O", 0.0835, 0.8076, 0.5948], ["O", 0.4479, 0.1233, 0.6832], ["O", 0.353, 0.7466, 0.7318], ["Ca", 0.4904, 0.025, 0.6304], ["Al", 0.1744, 0.6651, 0.9346], ["Ca", 0.5706, 0.0831, 0.7396], ["O", 0.5212, 0.5159, 0.8843], ["O", 0.5321, 0.9163, 0.5804], ["Ca", 0.9974, 0.81, 0.4498], ["O", 0.8915, 0.6823, 0.8742], ["O", 0.2119, 0.574, 0.7661], ["O", 0.8221, 0.3968, 0.5326], ["Al", 0.0369, 0.6393, 0.8646], ["O", 0.6951, 0.9533, 0.6443], ["O", 0.3314, 0.7488, 0.5423], ["O", 0.7065, 0.5712, 0.7018]]}, "structure_after_r2scan": {"lattice_angstrom": [[11.336, 0.0, 0.0], [0.0, 11.336, 0.0], [0.0, 0.0, 37.858]], "sites_fractional": [["Ga", 0.0021, 0.0044, 0.3715], ["Ga", 0.2181, 0.2097, 0.3821], ["Ga", 0.0279, 0.5147, 0.3779], ["Ga", 0.2399, 0.7307, 0.3815], ["Ga", 0.5295, 0.0084, 0.3794], ["Ga", 0.7277, 0.2401, 0.3685], ["Ga", 0.5026, 0.515, 0.3651], ["Ga", 0.7946, 0.7823, 0.3769], ["As", 0.1314, 0.368, 0.3407], ["As", 0.371, 0.1118, 0.3427], ["As", 0.1326, 0.871, 0.3402], ["As", 0.3644, 0.6332, 0.3352], ["As", 0.618, 0.3755, 0.3313], ["As", 0.8734, 0.1285, 0.335], ["As", 0.6337, 0.8716, 0.3394], ["As", 0.8833, 0.6245, 0.3398], ["Ga", 0.0033, 0.2553, 0.2999], ["Ga", 0.2503, 0.9967, 0.3008], ["Ga", 0.0044, 0.7515, 0.3008], ["Ga", 0.2475, 0.4936, 0.2995], ["Ga", 0.4867, 0.2394, 0.2996], ["Ga", 0.7488, 0.9989, 0.2992], ["Ga", 0.5032, 0.7531, 0.2996], ["Ga", 0.7556, 0.5067, 0.2991], ["As", 0.125, 0.125, 0.262], ["As", 0.375, 0.375, 0.262], ["As", 0.125, 0.625, 0.262], ["As", 0.375, 0.875, 0.262], ["As", 0.625, 0.125, 0.262], ["As", 0.875, 0.375, 0.262], ["As", 0.625, 0.625, 0.262], ["As", 0.875, 0.875, 0.262], ["Ga", 0.0, 0.0, 0.2246], ["Ga", 0.25, 0.25, 0.2246], ["Ga", 0.0, 0.5, 0.2246], ["Ga", 0.25, 0.75, 0.2246], ["Ga", 0.5, 0.0, 0.2246], ["Ga", 0.75, 0.25, 0.2246], ["Ga", 0.5, 0.5, 0.2246], ["Ga", 0.75, 0.75, 0.2246], ["As", 0.125, 0.375, 0.1872], ["As", 0.375, 0.125, 0.1872], ["As", 0.125, 0.875, 0.1872], ["As", 0.375, 0.625, 0.1872], ["As", 0.625, 0.375, 0.1872], ["As", 0.875, 0.125, 0.1872], ["As", 0.625, 0.875, 0.1872], ["As", 0.875, 0.625, 0.1872], ["Ga", 0.0, 0.25, 0.1497], ["Ga", 0.25, 0.0, 0.1497], ["Ga", 0.0, 0.75, 0.1497], ["Ga", 0.25, 0.5, 0.1497], ["Ga", 0.5, 0.25, 0.1497], ["Ga", 0.75, 0.0, 0.1497], ["Ga", 0.5, 0.75, 0.1497], ["Ga", 0.75, 0.5, 0.1497], ["As", 0.125, 0.125, 0.1123], ["As", 0.375, 0.375, 0.1123], ["As", 0.125, 0.625, 0.1123], ["As", 0.375, 0.875, 0.1123], ["As", 0.625, 0.125, 0.1123], ["As", 0.875, 0.375, 0.1123], ["As", 0.625, 0.625, 0.1123], ["As", 0.875, 0.875, 0.1123], ["Ga", 0.9955, 0.0036, 0.0741], ["Ga", 0.2496, 0.2508, 0.0744], ["Ga", 0.0023, 0.4959, 0.0738], ["Ga", 0.2514, 0.7468, 0.0748], ["Ga", 0.5002, 0.0042, 0.0739], ["Ga", 0.7507, 0.2486, 0.0739], ["Ga", 0.495, 0.5088, 0.0751], ["Ga", 0.7461, 0.7514, 0.0726], ["As", 0.1188, 0.3637, 0.0353], ["As", 0.3828, 0.1372, 0.0374], ["As", 0.1245, 0.8741, 0.0403], ["As", 0.3764, 0.6319, 0.0344], ["As", 0.6121, 0.3725, 0.0399], ["As", 0.8745, 0.128, 0.0328], ["As", 0.6178, 0.8801, 0.0341], ["As", 0.8799, 0.6241, 0.0355], ["Ga", 0.0288, 0.212, 0.9922], ["Ga", 0.2496, 0.0064, 0.0066], ["Ga", 0.9924, 0.7719, 0.0], ["Ga", 0.2616, 0.4791, 0.0028], ["Ga", 0.4849, 0.2784, 0.9948], ["Ga", 0.7632, 0.9828, 0.9965], ["Ga", 0.4622, 0.7974, 0.9948], ["Ga", 0.7545, 0.4786, 0.007], ["O", 0.1486, 0.7631, 0.6686], ["Ca", 0.9615, 0.9714, 0.5852], ["O", 0.5855, 0.6669, 0.7817], ["Ca", 0.5052, 0.5026, 0.4734], ["Ca", 0.8733, 0.3603, 0.8263], ["Ca", 0.5877, 0.7597, 0.6205], ["O", 0.1359, 0.8295, 0.4708], ["Ca", 0.4811, 0.1546, 0.9067], ["Al", 0.5339, 0.4205, 0.7118], ["Ca", 0.6674, 0.8509, 0.7781], ["O", 0.8192, 0.8856, 0.4779], ["O", 0.1481, 0.1031, 0.9814], ["O", 0.045, 0.7596, 0.954], ["O", 0.0268, 0.6886, 0.7305], ["Ca", 0.5524, 0.6608, 0.8425], ["Al", 0.1715, 0.6251, 0.7278], ["Ca", 0.8124, 0.8782, 0.6491], ["O", 0.8842, 0.9153, 0.8768], ["O", 0.2039, 0.0052, 0.8238], ["O", 0.0841, 0.9624, 0.5377], ["Ca", 0.2541, 0.6583, 0.8574], ["Ca", 0.1804, 0.0085, 0.4877], ["Ca", 0.5052, 0.2581, 0.8017], ["Ca", 0.7509, 0.9992, 0.435], ["Ca", 0.0116, 0.4155, 0.7196], ["Ca", 0.352, 0.5467, 0.6681], ["Ca", 0.3106, 0.8636, 0.6983], ["Ca", 0.0365, 0.3579, 0.8905], ["Ca", 0.6402, 0.5015, 0.5529], ["O", 0.857, 0.8163, 0.8077], ["Ca", 0.6896, 0.4993, 0.7712], ["Ca", 0.9365, 0.9358, 0.9333], ["O", 0.5033, 0.1715, 0.6065], ["Ca", 0.6263, 0.8745, 0.9185], ["O", 0.6617, 0.8211, 0.8572], ["Al", 0.3732, 0.4123, 0.8671], ["O", 0.5032, 0.3928, 0.6668], ["Al", 0.8139, 0.7995, 0.8525], ["O", 0.6715, 0.3743, 0.8157], ["O", 0.7862, 0.6289, 0.5403], ["O", 0.7667, 0.4317, 0.9632], ["O", 0.1783, 0.5137, 0.6948], ["O", 0.6223, 0.0908, 0.5185], ["Ca", 0.8259, 0.0466, 0.5141], ["O", 0.5303, 0.6991, 0.4816], ["O", 0.7757, 0.8682, 0.5905], ["Ca", 0.4027, 0.5849, 0.9377], ["O", 0.8791, 0.5007, 0.7609], ["Ca", 0.8177, 0.288, 0.5839], ["Ca", 0.7575, 0.2294, 0.9373], ["O", 0.6229, 0.1374, 0.3898], ["Ca", 0.9889, 0.6388, 0.7873], ["Ca", 0.0809, 0.7638, 0.5278], ["O", 0.367, 0.9154, 0.5012], ["O", 0.5146, 0.749, 0.9513], ["Ca", 0.4738, 0.2015, 0.5449], ["O", 0.3321, 0.491, 0.8286], ["Ca", 0.228, 0.25, 0.9422], ["O", 0.2803, 0.1023, 0.9083], ["Ca", 0.5359, 0.7519, 0.4242], ["Ca", 0.2935, 0.3591, 0.7383], ["O", 0.1589, 0.9828, 0.7263], ["O", 0.7578, 0.6823, 0.6454], ["Ca", 0.3951, 0.9397, 0.8305], ["Ca", 0.841, 0.6352, 0.708], ["O", 0.2671, 0.5369, 0.6132], ["O", 0.5381, 0.883, 0.7288], ["Ca", 0.4775, 0.0505, 0.4783], ["Ca", 0.9413, 0.2522, 0.4235], ["O", 0.3883, 0.7493, 0.8288], ["O", 0.0547, 0.2515, 0.8354], ["O", 0.9884, 0.6349, 0.4848], ["Ca", 0.5405, 0.1878, 0.6726], ["O", 0.5369, 0.5073, 0.4109], ["O", 0.7816, 0.8545, 0.7097], ["O", 0.7639, 0.3199, 0.4081], ["O", 0.4454, 0.2776, 0.8587], ["O", 0.8725, 0.8678, 0.9867], ["O", 0.0758, 0.7286, 0.8435], ["O", 0.8348, 0.3881, 0.8867], ["O", 0.3132, 0.1472, 0.5124], ["Ca", 0.8761, 0.4962, 0.5081], ["Ca", 0.3297, 0.5377, 0.5516], ["O", 0.3085, 0.2336, 0.7858], ["Ca", 0.16, 0.115, 0.7719], ["Ca", 0.8493, 0.6929, 0.5912], ["O", 0.5006, 0.635, 0.5765], ["O", 0.6687, 0.1792, 0.8869], ["Ca", 0.1281, 0.5553, 0.4527], ["O", 0.0454, 0.5706, 0.906], ["Ca", 0.4891, 0.3762, 0.6082], ["Ca", 0.6515, 0.0203, 0.5824], ["O", 0.0844, 0.1211, 0.3974], ["O", 0.6474, 0.0907, 0.7112], ["O", 0.1157, 0.6382, 0.397], ["O", 0.4895, 0.9663, 0.8884], ["Ca", 0.7002, 0.2773, 0.4847], ["O", 0.1304, 0.2532, 0.7251], ["Ca", 0.5229, 0.6894, 0.717], ["O", 0.2925, 0.5111, 0.4851], ["O", 0.5613, 0.225, 0.9571], ["Ca", 0.8462, 0.5393, 0.9218], ["O", 0.4669, 0.3948, 0.5446], ["O", 0.6825, 0.4111, 0.6038], ["O", 0.7434, 0.717, 0.4183], ["O", 0.2391, 0.9213, 0.6164], ["O", 0.511, 0.2887, 0.7357], ["Ca", 0.2821, 0.951, 0.5562], ["O", 0.3643, 0.377, 0.9781], ["O", 0.9225, 0.4924, 0.6709], ["O", 0.0104, 0.501, 0.8356], ["O", 0.8928, 0.9064, 0.3958], ["O", 0.7517, 0.0176, 0.949], ["Al", 0.6494, 0.9428, 0.7003], ["O", 0.9813, 0.45, 0.4205], ["O", 0.7102, 0.4955, 0.4749], ["O", 0.4357, 0.7287, 0.66], ["O", 0.8328, 0.1049, 0.5733], ["Ca", 0.7296, 0.4895, 0.6546], ["O", 0.2111, 0.5562, 0.9636], ["Ca", 0.4845, 0.784, 0.536], ["Ca", 0.7622, 0.5107, 0.4199], ["Ca", 0.0141, 0.8703, 0.709], ["O", 0.2421, 0.3674, 0.8893], ["O", 0.5424, 0.9534, 0.4252], ["O", 0.8435, 0.1503, 0.4631], ["Ca", 0.3282, 0.729, 0.6054], ["Ca", 0.1749, 0.1154, 0.6857], ["O", 0.5064, 0.2845, 0.4674], ["Ca", 0.3699, 0.6204, 0.7807], ["Al", 0.1099, 0.8529, 0.6332], ["Ca", 0.2377, 0.1748, 0.8535], ["Ca", 0.326, 0.9114, 0.9209], ["O", 0.5502, 0.0395, 0.8018], ["O", 0.0106, 0.2624, 0.9465], ["Ca", 0.6616, 0.029, 0.852], ["Ca", 0.6367, 0.3657, 0.8727], ["O", 0.3495, 0.9083, 0.9807], ["O", 0.0053, 0.9571, 0.6491], ["O", 0.2606, 0.7167, 0.9134], ["Ca", 0.734, 0.7097, 0.4881], ["Ca", 0.0331, 0.9139, 0.8338], ["Ca", 0.0873, 0.5806, 0.6456], ["Ca", 0.3156, 0.3083, 0.4799], ["O", 0.2981, 0.2642, 0.42], ["Ca", 0.165, 0.4005, 0.811], ["O", 0.3424, 0.7468, 0.4167], ["Ca", 0.5005, 0.2886, 0.4112], ["Ca", 0.3131, 0.7477, 0.4772], ["O", 0.4236, 0.5141, 0.7279], ["O", 0.0355, 0.764, 0.6008], ["O", 0.3736, 0.0756, 0.6853], ["O", 0.296, 0.7157, 0.7339], ["Ca", 0.4254, 0.9986, 0.6313], ["Al", 0.1389, 0.6528, 0.9354], ["Ca", 0.4829, 0.0808, 0.7429], ["O", 0.478, 0.5115, 0.8869], ["O", 0.4757, 0.8994, 0.5829], ["Ca", 0.9658, 0.7938, 0.4475], ["O", 0.8459, 0.662, 0.8725], ["O", 0.1723, 0.5277, 0.7661], ["O", 0.791, 0.3461, 0.5322], ["Al", 0.9931, 0.6195, 0.8643], ["O", 0.6215, 0.942, 0.6531], ["O", 0.2761, 0.7337, 0.544], ["O", 0.6584, 0.5174, 0.7117]]}, "definitions": "The barrier for holes is the channel's valence edge less the insulator's, and that for electrons is the insulator's conduction edge less the channel's. By our own rule, the glass's valence edge passes over one filled level for every 20 anions, which in oxides usually puts it 0.2 to 0.7 eV under the highest, and with nitrogen can put it further. Its conduction edge passes over up to as many empty levels that are spread over fewer than ten atoms.", "run_times": ["r²SCAN and HSE06 on the channel's crystal in our DFT code (8 atoms): 46 s on 16 vCPUs (Intel Xeon).", "melt, quench and vibrations of the glass with PET-MAD, 6 runs (113 atoms): 914 to 3,038 s each on 4 vCPUs (AMD EPYC, Intel Xeon).", "r²SCAN relaxation of the glass in our DFT code, 6 runs (113 atoms): 83 to 1,224 s each on 16 vCPUs (AMD EPYC, Intel Xeon).", "levels of the glass in our DFT code, once with HSE06 and twice with dielectric-dependent PBE0, 6 runs (113 atoms): 298 to 519 s each on 16 vCPUs (AMD EPYC, Intel Xeon).", "melt and quench of the insulator on the channel with PET-MAD, 10 runs (254 atoms): 912 to 3,707 s each on 16 vCPUs (AMD EPYC).", "r²SCAN relaxation of the stack in our DFT code, 10 runs (254 atoms): 466 to 1,104 s each on 16 vCPUs (AMD EPYC, Intel Xeon)."]}